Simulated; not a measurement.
{"formula": "Tl4TeSe5", "space_group": "I4/m", "property": "relaxed structure and formation energy", "method": {"name": "r²SCAN+rVV10", "program": "our DFT code"}, "notes": ["A learned potential took the relaxation's first steps, and DFT finished it. No distortion of lower symmetry was looked for, except any that an order of spins or orbitals brings, so the crystal may be unstable against one.", "Without spin–orbit coupling, which lowers free atoms of Tl, Pb, Bi and Po, the cohesive energy is too high.", "The states at the Fermi level are averaged over about 0.1 eV.", "A label such as Se1 counts that element's sites, in the structure's order.", "The formation energy is relative to hcp Tl, trigonal Te and trigonal Se.", "Our list of phases has no other structure of this formula, so none was compared."], "structure": {"cell": {"a": 9.577, "c": 5.945}, "sites": [["Tl", "8h", 0.1964, 0.4083, 0], ["Te", "2a", 0, 0, 0], ["Se", "2b", 0, 0, 0.5], ["Se", "8h", 0.0987, 0.7192, 0]], "relaxed_in": "r²SCAN+rVV10", "before_relaxation": {"source": "a calculated one from the Alexandria database", "space_group": "I4/m", "cell": {"a": 9.836, "c": 5.978}, "sites": [["Tl", "8h", 0.1986, 0.4056, 0], ["Te", "2a", 0, 0, 0], ["Se", "2b", 0, 0, 0.5], ["Se", "8h", 0.0941, 0.7243, 0]]}}, "values": {"formation_energy_eV_per_atom": -0.275, "energy_above_hull_meV_per_atom": 41, "cohesive_energy_eV_per_atom": 2.82, "band_gap_eV": 0.0, "states_at_fermi_level_per_eV_per_atom": 0.53, "unenhanced_sommerfeld_coefficient_mJ_per_K2_per_mol_of_atoms": 1.24, "density_g_per_cm3": 8.16, "volume_Å3_per_atom": 27.26, "magnetic_order": "none", "formation_energy_with_spin_orbit_eV_per_atom": -0.237, "band_gap_with_spin_orbit_eV": 0.0, "states_at_fermi_level_with_spin_orbit_per_eV_per_atom": 0.53, "dimensions_of_bonding": 3, "is_polar": false, "nearest_neighbours_Å": {"Te–Se": 2.85, "Tl–Se": 2.98}, "neighbours": {"Tl": "6 Se at 2.98 to 3.12 Å [TlSe₆ octahedron, angles 82 to 96°]", "Te": "6 Se (4 at 2.85 and 2 at 2.97 Å) [TeSe₆ octahedron]", "Se1": "2 Te at 2.97 Å and 4 Tl at 3.04 Å", "Se2": "1 Te at 2.85 Å and 5 Tl at 2.98 to 3.12 Å"}, "lowest_mixture_of_other_formulas": [{"formula": "Tl2TeSe3", "space_group": "Pnma", "share_of_atoms": 0.6, "formation_energy_eV_per_atom": -0.279, "structure_is_by_analogy": true}, {"formula": "TlSe", "space_group": "I4/mcm", "share_of_atoms": 0.4, "formation_energy_eV_per_atom": -0.371, "structure_is_from": "the Materials Project"}], "energy_above_that_mixture_meV_per_atom": 41}, "notes_on_the_results": {"notes": ["The values with spin–orbit coupling rest on a further run, with no atom moved. All the others leave it out. In our tests on six compounds, our DFT code and VASP differed by 0.01 eV per atom on average in the coupling's effect on the formation energy. The coupling's change in the states at the Fermi level is only rough, above all near a band's edge, since its tetrahedra aren't corrected for the bands' curvature.", "The hull is built from a list of measured and predicted phases of these elements, in the same method. Most of those were relaxed by a learned potential and then loosely by DFT, which in a few left the potential's cell as it was. Where a further search of such a phase's structure and magnetic order ended lower and lowers the hull, that result counts.", "Through its 6 Se, Tl shares edges with 9 Tl and 3 Te, and corners with 5 Tl (Tl–Se–Tl 171 to 180°) and 1 Te. Through its 6 Se, Te shares edges with 12 Tl, and corners with 4 Tl and 2 Te (Te–Se–Te 180°).", "The relaxed crystal is itself among the listed phases, one from Alexandria.", "No lower state came from starting with parallel or opposed spins."], "on_the_method": {"known_error": "On compounds with a large volume per atom in our tests, it missed measured formation enthalpies by 0.06 eV per atom and volumes by 1.7% on average. Its competing phases and elements may have used any of our builds. Put on one zero, their energies agreed within 0.13 meV per atom in nine of ten, but about one magnetic run in fifty ended in another state."}}, "run_times": {"relaxation_and_ground_state": ["The learned potential PET-MAD, first guess at the structure, which DFT may not use (10 atoms): 14 s on 4 vCPUs (AMD EPYC).", "Our DFT code, r²SCAN+rVV10 single point, 11 runs: from 9 s (10 atoms, 192 k-points, light settings) to 3.1 min (10 atoms, 160 k-points, spin-polarised, light settings) on 4 vCPUs, summing to 6.8 min.", "Our DFT code, r²SCAN+rVV10 single point (20 atoms, 96 k-points, spin-polarised, light settings): 55 s on 16 vCPUs (Intel Xeon).", "Our DFT code, r²SCAN+rVV10 relaxation (10 atoms, 160 k-points, 6 steps): 52 s on 4 vCPUs (Intel Xeon Platinum 8488C).", "Our DFT code, r²SCAN+rVV10 single point with band energies (10 atoms, 160 k-points, bands at 112 k-points): 22 s on 4 vCPUs (AMD EPYC 9R45).", "Our DFT code, r²SCAN+rVV10 single point with density of states (10 atoms, 81 k-points, 648-point k-mesh for the density of states): 16 s on 4 vCPUs (AMD EPYC 9R45).", "Our DFT code, r²SCAN+rVV10+SOC single point with density of states (10 atoms, 81 k-points, 648-point k-mesh for the density of states): 4 s on one H100 GPU.", "Together these used 49 vCPU-minutes and 4 s of an H100."]}}